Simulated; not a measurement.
{"formula": "Nb2CAs", "space_group": "P6_3/mmc", "property": "the bulk modulus, at the volume where the RPA's energy is least", "method": {"name": "the RPA on the bulk modulus, starting from the crystal as relaxed in r²SCAN", "program": "VASP 6.6.1; our DFT code", "by_quantity": ["bulk modulus: RPA"], "in_general": "Exact exchange plus correlation in the random-phase approximation (RPA), on r²SCAN's orbitals, at five volumes, without vibrations. The ground state's own method gives the curve's shape. Against measurements listed by Goldzak et al. (2022) and Levämäki et al. (2014), it missed on average by 2% for seven simple insulators, 4% for ten nonmagnetic transition metals and 7% for five soft metals. r²SCAN missed by 3, 8 and 6%. VASP gives the exchange and correlation energies, or our DFT code for a soft metal, and in a check the other repeats them. Our own scripts choose the cells, combine and extrapolate the runs, and fit the curve.", "caveats": ["The error is judged from the energies' scatter and their changes with the settings, and from the error of the volume, on which a modulus depends steeply. It leaves out the RPA's own error."]}, "notes": ["VASP calculated the energy by the RPA, with exact exchange, on r²SCAN's orbitals, at 11.77, 13.01, 14.37, 15.89 and 17.56 Å³ per atom. The cell's shape changes as it does under a slight pressure in r²SCAN. At each volume, r²SCAN relaxed the atoms.", "The error is judged from the energies' scatter and their changes with the settings, and from the error of the volume, on which a modulus depends steeply. It leaves out the RPA's own error. The calculations went as far as 50 k-points."], "caution": "Some of these results are doubtful; see the notes after them.", "structure": {"cell": {"a": 3.344, "c": 11.877}, "sites": [["Nb", "4f", "1/3", "2/3", 0.5944], ["C", "2a", 0, 0, 0], ["As", "2c", "1/3", "2/3", 0.25]], "relaxed_in": "r²SCAN", "starting_structure": "a calculated one from the Materials Project"}, "values": {"bulk_modulus_by_the_RPA_in_GPa": 216}, "notes_on_the_results": {"notes": ["Bulk modulus by the RPA: 216 ± 14 GPa, at zero pressure and without vibrations. That is at 14.29 Å³ per atom, where its energy is least.", "From the same cells r²SCAN gives 214 GPa, at its own 14.37 Å³ per atom. The two methods' own moduli differ by no more than the error, so this doesn't settle which is the larger.", "At those volumes the RPA's energy lies 422, 88, 0, 99 and 343 meV per atom above the lowest of them, and r²SCAN's figures are 450, 104, 0, 89 and 326.", "r²SCAN's curve is scaled and tilted to fit the RPA's energies, which scatter about it by 2.5 meV per atom. The symmetry is kept, so nothing here tests whether the crystal is stable.", "The correlation of the outer core of arsenic is left out. In our earlier tests, on PBE's orbitals, that left the volume too large by 0.7% in AlP, 1.1% in AlN and 2.5% in AlAs, and the error allows for it."], "on_the_method": {"caveats": ["The correlation of the outer core of arsenic is left out. In our earlier tests, on PBE's orbitals, that left the volume too large by 0.7% in AlP, 1.1% in AlN and 2.5% in AlAs, and the error allows for it."], "uncertainty_of_the_calculation": {"bulk modulus": "14 GPa"}}}, "run_times": {"this_calculation": ["Our DFT code, r²SCAN relaxation in a fixed cell, 7 runs (8 atoms, 1,125 k-points, 3 steps): 11 to 55 s each on 16 vCPUs, summing to 2.9 min."]}}